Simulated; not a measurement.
{"formula": "BaSrZnN2", "space_group": "I4mm", "property": "electric field gradients and quadrupole couplings", "method": {"name": "r²SCAN", "program": "dft", "known_error": "In our tests on 74 crystals, 83 quadrupole couplings of various elements lay typically 10% from the measured ones, and within 25% four times in five, though small ones can be far off."}, "notes": ["The gradients are for atoms at rest. Vzz is the tensor's principal value of largest size. A coupling is the size of eQVzz/h, for the isotope's tabulated quadrupole moment Q (Stone, IAEA, INDC(NDS)-0833, 2021). A site's number counts its element's sites in the structure's order."], "values": {"sites": {"Ba": {"Vzz_1e21_V_per_m2": 21.3, "asymmetry": 0.0, "isotope": "137Ba", "quadrupole_coupling_size_MHz": 122, "highest_NQR_line_MHz": 60.8}, "Sr": {"Vzz_1e21_V_per_m2": 6.27, "asymmetry": 0.0, "isotope": "87Sr", "quadrupole_coupling_size_MHz": 46.2, "highest_NQR_line_MHz": 7.71}, "Zn": {"Vzz_1e21_V_per_m2": -20.6, "asymmetry": 0.0, "isotope": "67Zn", "quadrupole_coupling_size_MHz": 60.7, "highest_NQR_line_MHz": 18.2}, "N1": {"Vzz_1e21_V_per_m2": 3.5, "asymmetry": 0.0, "Vzz_axis": "along c (towards a neighbouring Zn)", "isotope": "14N", "quadrupole_coupling_size_MHz": 1.73, "highest_NQR_line_MHz": 1.3}, "N2": {"Vzz_1e21_V_per_m2": 1.69, "asymmetry": 0.0, "Vzz_axis": "along c (towards a neighbouring Zn)", "isotope": "14N", "quadrupole_coupling_size_MHz": 0.837, "highest_NQR_line_MHz": 0.628}}}, "structure": {"cell": {"a": 4.03, "c": 12.841}, "sites": [["Ba", "2a", 0, 0, 0], ["Sr", "2a", 0, 0, 0.3144], ["Zn", "2a", 0, 0, 0.6547], ["N", "2a", 0, 0, 0.5131], ["N", "2a", 0, 0, 0.7963]], "relaxed_in": "r²SCAN", "starting_structure": "a calculated one from the Open Quantum Materials Database"}, "ground_state": {"method": "r²SCAN", "program": "dft", "energy_above_hull_meV_per_atom": 33, "magnetic_order": "none"}, "notes_on_the_results": {"notes": ["By Löwdin's projections, N1's p orbital along the axis of Vzz holds 1.38 electrons, and the two across it 1.49 each on average; N2's p orbital along the axis of Vzz holds 1.39 electrons, and the two across it 1.49 each on average. These counts move charge from anions to cations, so they compare only between sites with like neighbours, and to about 0.03 electron. In our tests an imbalance of under 0.2 electron followed the gradient poorly.", "The remaining notes are on the crystal's structure and ground state.", "At its size, the gap in r²SCAN is typically 20 to 40% too narrow, by our tests, and can be under half the real one."]}, "run_times": {"this_property": ["r²SCAN single point with electric field gradients (5 atoms, 400 k-points): 8 s on 4 vCPUs (AMD EPYC).", "r²SCAN single point (5 atoms, 400 k-points): 10 s on 4 vCPUs (AMD EPYC).", "Together these used 72 vCPU-seconds."]}}